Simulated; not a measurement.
{"formula": "CaV2O4", "space_group": "P2_1/c", "property": "a calculation that gave no result", "of": {"calculation": "a core-hole calculation", "settings": {"element": "O", "functional": "r2scan+u"}}, "method": {"name": "a core-hole calculation in r²SCAN+U, for the crystal as relaxed in r²SCAN+U (U = 1 eV on V)", "program": "dft"}, "notes": ["The remaining notes are on the crystal's structure and ground state.", "In our tests on oxides, the gap in r²SCAN with a U missed measured ones by 0.5 eV on average, and was about as often too wide as too narrow.", "r²SCAN+U can choose the wrong magnetic order, or give one to a crystal that really has none.", "With a U, an order of the d orbitals can distort a crystal far more than it really does."], "structure": {"cell": {"a": 3.022, "b": 10.664, "c": 9.205, "beta": 90.95}, "sites": [["Ca", "4e", 0.2388, 0.154, 0.2455], ["V", "4e", 0.2512, 0.1124, 0.5673], ["V", "4e", 0.2543, 0.6042, 0.5803], ["O", "4e", 0.223, 0.2185, 0.9788], ["O", "4e", 0.2495, 0.5722, 0.0807], ["O", "4e", 0.2604, 0.5254, 0.3821], ["O", "4e", 0.2699, 0.6632, 0.7897]], "relaxed_in": "r²SCAN+U (U = 1 eV on V)", "starting_structure": "a measured one from the Crystallography Open Database"}, "ground_state": {"method": "r²SCAN+U", "program": "dft", "energy_above_hull_meV_per_atom": 0, "magnetic_order": "antiferromagnetic"}, "notes_on_the_results": {"notes": ["The DFT code gave no binding energy, since with the hole the supercell's moments or occupations changed by more than it allows for a hole.", "The remaining notes are on the crystal's structure and ground state.", "The crystal's relaxation began in space group Pnma with 28 atoms in the primitive cell, and didn't keep that symmetry."]}, "run_times": {"this_calculation": ["r²SCAN+U single point (56 atoms, 12 k-points, spin-polarised): 18 s on 16 vCPUs (AMD EPYC).", "PBEsol+U DFPT permittivity and Born charges with their ground state (56 atoms, 45 k-points, 96-point k-mesh for the field's response in a reduced basis, spin-polarised): 15 min on 32 vCPUs (AMD EPYC).", "pydefect, image-charge correction: 1 s on 4 vCPUs (AMD EPYC).", "r²SCAN+U ΔSCF core-level binding energy from a ground state and a core-hole run (112 atoms, 6 k-points, spin-polarised): 10 min on 16 vCPUs (AMD EPYC).", "r²SCAN+U ΔSCF core-level binding energy from a ground state and a core-hole run, with its final state rejected (112 atoms, 6 k-points, spin-polarised): 9.8 min on 16 vCPUs (AMD EPYC).", "Together these used 14 vCPU-hours."]}}